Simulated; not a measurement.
{"formula": "V4Fe", "space_group": "C2/m", "property": "plasma frequency and Fermi velocity", "method": {"name": "r²SCAN", "program": "The DFT code and BoltzTraP2 26.3.1", "known_error": "In our tests on 28 metals, its plasma frequencies missed the measured ones by 13% in the median and were mostly too high, most of all in the magnets Fe and FeSn, at 1.7 and 2.6 times the measured."}, "notes": ["BoltzTraP2 interpolated the bands from 6836 irreducible k-points. The sums over the Fermi surface are at 300 K, without spin–orbit coupling. The plasma frequency is Drude's, unscreened. All electrons are taken to have one mean free path λ, which isn't calculated. Correlations that make electrons heavier are left out.", "These are the figures of the magnetic order that is given, and can change much with that order.", "The remaining notes are on the crystal's structure and ground state.", "r²SCAN puts the magnetic metals Cr, Fe and Co too low in energy beside many of their compounds, so one that has been made can seem unstable, most of all where that element is among its competing phases.", "r²SCAN can give a metal moments that are too large, or that the real one lacks, and can choose the wrong order."], "caution": "The crystal's structure or ground state is in some doubt; see the notes after the results.", "values": {"plasma_frequency_eV": 4.87, "rms_fermi_velocity_1e5_m_per_s": 3.67, "resistivity_times_mean_free_path_1e-16_ohm_m2": 8.83, "lowest_plasma_frequency_eV": 4.68, "highest_plasma_frequency_eV": 5.22, "resistivity_times_mean_free_path_along_best_axis_1e-16_ohm_m2": 7.42, "resistivity_times_mean_free_path_along_worst_axis_1e-16_ohm_m2": 9.87, "spin_polarisation_of_current_percent": 34}, "structure": {"cell": {"a": 12.001, "b": 4.126, "c": 2.586, "beta": 98.04}, "sites": [["V", "4i", 0.2005, 0, 0.8061], ["V", "4i", 0.4022, 0, 0.6023], ["Fe", "2a", 0, 0, 0]], "relaxed_in": "r²SCAN", "starting_structure": "a calculated one from the Alexandria database"}, "ground_state": {"method": "r²SCAN", "program": "dft", "energy_above_hull_meV_per_atom": 41, "magnetic_order": "ferrimagnetic", "kind_of_order_is_decided_in_this_method": false}, "notes_on_the_results": {"notes": ["The plasma frequency is 5.22 eV at 35° from c, 4.69 at 31° from [101] and 4.68 along b, with a root mean square of 4.87.", "The resistivity times λ is 7.42 × 10⁻¹⁶ Ω m² at 33° from [10−1], 9.63 at 32° from [101] and 9.87 along b, with a harmonic mean of 8.83.", "The mean plasma frequency is 3.98 eV for the majority spin and 2.80 eV for the minority spin, which add in squares. In these sums the two spins have 0.29 and 0.57 states per eV and atom, with root-mean-square velocities of 5.17 and 2.59 × 10⁵ m/s. With one relaxation time, the current's spin polarisation is 34%, in favour of the majority spin.", "The remaining notes are on the crystal's structure and ground state.", "The magnetic order is undecided, since the lowest states are too close to rank with confidence."]}, "run_times": {"this_property": ["r²SCAN single point with band energies, 15 runs (5 atoms, 1,440 k-points, spin-polarised): from 13 s (bands at 315 k-points) to 25 s (bands at 977 k-points) on 16 vCPUs (AMD EPYC), summing to 4.9 min.", "BoltzTraP2, band interpolation and Boltzmann transport, 3 runs (5 atoms): from 14 s (11 bands, 315 irreducible k-points) to 52 s (12 bands, 2,394 irreducible k-points) on 4 vCPUs (AMD EPYC), summing to 83 s.", "BoltzTraP2, band interpolation and Boltzmann transport (5 atoms, 12 bands, 6,836 irreducible k-points): 2.1 min on 32 vCPUs (AMD EPYC).", "Together these used 2.5 vCPU-hours."]}}